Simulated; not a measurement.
{"defect": "interstitial H", "place": "4.0 Å into the ZnO from interface 2, ZnO(11-20) over amorphous Al₂O₃", "stack": "amorphous Al₂O₃ on ZnO(11-20)", "series": ["interstitial H in a stack of amorphous Al₂O₃ on ZnO(11-20), by its depth at interface 2, ZnO(11-20) over amorphous Al₂O₃"], "model": "The clean cell has 253 atoms and is 11.2 × 10.4 Å in the plane. It repeats 13 Å of ZnO and 12 Å of amorphous Al₂O₃, with no vacuum. The periodic stack has 13 Å of ZnO(11-20), at its own lattice, and 12 Å of amorphous Al₂O₃, with two abrupt interfaces and no hydrogen. The glass was melted and quenched between the crystal's faces, with springs to keep the crystal whole, on the learned potential NEP89, and then annealed on the learned potential PET-MAD, while a restraint kept the layers from polarising along the normal. This one was chosen from 8 that r²SCAN relaxed, by their energies, gaps, built-in fields and odd coordinations. r²SCAN aged it by keeping whichever of 210 local disturbances lowered it without ordering the glass further, and relaxed its atoms and its period. One that lowered it by 0.3 eV, at rough settings, wasn't kept. It is one model of many possible local structures. The disorder of so small a cell leaves a built-in field of about 0.7 V/nm in the film, in HSE06, which shifts its levels with depth.", "method": "Plane-wave PAW DFT in our DFT code, with waves that fade out about a cutoff of 510 eV and end at 561, the one k-point (¼, ¼, ¼) and 0.01 eV of Gaussian smearing. The meta-GGA r²SCAN and the screened hybrid HSE06 each relaxed all the atoms, at a fixed lattice. The learned potential PET-MAD, which knows no charge, relaxed 70 starts near this site and proposed 32 forms. Rough neutral single points, and then the relaxed states' orbitals, suggested which charges could be stable with the Fermi level between about -0.3 and 2.8 eV on HSE06's scale below. No charge past ±4 was tried, nor past ±2 in a cell that differs from the clean one only by an O atom or an added H. r²SCAN relaxed the likeliest forms, and some that were built by rule, with the charge +1, 0 or −1. In each charge that it held, it also relaxed any new form among the lowest two that another learned potential found from those forms and 32 or more distortions. That search had two rounds, whose starts and forms are counted together, repeats included. The second had more and other distortions, and handed up to twice as many forms to r²SCAN. HSE06 relaxed the lowest of them and further starts, with the charge +1, 0 or −1. Each charge's lowest state was then solved again, in every functional, with a free spin and a search for lower electronic states. A charge counts only if it stays at the defect. Its periodic images are removed by this study's own solution of Komsa and Pasquarello's model, with a Gaussian charge and a fitted dipole between layers of calculated permittivity, lined up at the far atoms. As a check, HSE06 relaxed each state again in a cell of twice the area, without that search. A layer's band edges are calculated apart, in the same functional on a k-mesh, and lined up by the potential at its inner atoms. They are the bulk material's, and lack a thin layer's confinement, though a monolayer's are those of the lone sheet. A crystal's have r²SCAN's shift from spin–orbit coupling, which nothing else has, and a glass's lie in the tails of its bands. No energy has vibrations or temperature.", "known_errors": "Against 10 measured levels of dangling bonds at Si and SiC under SiO₂, HSE06 was 0.58 eV off on average (28% of the gap). That failed our check, as it did no better between like cases than predicting no change. On Si its +1/0 levels were on average 0.31 eV too low (28%), and its 0/−1 levels 0.13 eV too high (12%). On SiC those of a C adatom over a second-layer C, which may not be the measured centre, were 2.01 eV too high (62%). Against 46 measured levels of main-group defects in bulk crystals, placed in the middle of such stacks' channels, HSE06 gave a value for 43, and was 0.13 eV off on average (7% of the gap). That missed our marks, but beat predicting no change between like cases. Against 24 measured levels of transition metals placed likewise, HSE06 was 0.18 eV off on average (13% of the gap). That passed our check. Against 9 measured levels in insulators, which are less surely assigned, HSE06 gave a value for 7, and was 0.54 eV off on average (8% of the insulator's calculated gap), mostly too low. That missed our marks, but beat predicting no change between like cases. Against 36 measured valence offsets at insulators, HSE06 was 0.73 eV off on average (36% of their size), mostly too low. That missed our marks, but beat predicting no change between like cases. HSE06's isotropic hyperfine couplings were a median of 22% from 9 measured ones. That missed our marks, but beat predicting no change between like cases. This stack's HSE06 barrier for holes from ZnO into amorphous Al₂O₃, as a mean over its interfaces, is 0.93 eV (85%) under the median of 2 laboratories' measurements. A 4×4 k-mesh moved r²SCAN's formation energies of seven defects by up to 0.03 eV (about 1%) in a stack on Si that is 12 Å wide, and a Si vacancy's by 0.18 eV (about 5%) in one of 11 Å. The search for forms had one round unless the method says two, and it can miss a lower one, above all in a glass. After one round, a harder search put some charge over 0.1 eV lower in r²SCAN in 18 of 70 random defects, by 0.55 eV on average (19% of those formation energies) and up to 1.3. After two, a third round did so in 8 of 50 others, by 0.47 eV on average (23% of those formation energies) and up to 1.0. A state with fewer than two unpaired electrons had our DFT code's light search for lower electronic states, and its standard one lowered none of 180 such states. In 139 defects, VASP's r²SCAN levels on the same structures differed by 0.02 eV on average (0.8% of the first layer's HSE06 gap).", "notes": ["At a level outside the gap of ZnO, one of the two charges would in time give its carrier to those bands. It stays at the defect here, since this thin cell's gap is wider or its own atoms hold it."], "conventions": "Edges, levels and orbitals count from each functional's own valence edge of ZnO, where that layer comes nearest to the defect. A formation energy has the Fermi level there, and exchanges atoms with H₂ molecules. Atoms keep their numbers in the clean stack. The near atoms' places count from the defect's centre, with z across the layers. Each is at its periodic image nearest that, so a bond may cross the cell's edge. An IAO charge is an atom's charge in our DFT code's intrinsic atomic orbitals. A distortion includes any shift of whole layers against each other, which so small a cell can exaggerate.", "band_edges_eV": {"HSE06": {"ZnO": {"valence": 0.0, "conduction": 2.52}, "amorphous Al₂O₃": {"valence": -0.58, "conduction": 4.86}}, "HISS": {"ZnO": {"valence": 0.0, "conduction": 3.44}, "amorphous Al₂O₃": {"valence": -0.66, "conduction": 5.84}}, "TASK": {"ZnO": {"valence": 0.0, "conduction": 2.21}, "amorphous Al₂O₃": {"valence": -0.77, "conduction": 5.35}}, "r²SCAN": {"ZnO": {"valence": 0.0, "conduction": 1.24}, "amorphous Al₂O₃": {"valence": -0.67, "conduction": 3.71}}, "G₀W₀ from HSE06, in the bulk crystal, on HSE06's scale, with no like correction to the defect's levels": {"known_error": "G₀W₀'s edges aren't shown to be better than the hybrids'. It has no vertex terms or vibrations, its gap of Si is 1.41 eV, or 26% over the 1.12 measured at room temperature, and a start from r²SCAN made seven crystals' gaps 6 to 15% narrower.", "ZnO": {"valence": -1.18, "conduction": 2.63}}}, "lowest held charges as the Fermi level rises through the gap of ZnO": {"HSE06": ["+1"], "HISS": ["+1"], "TASK": ["+1"], "r²SCAN": ["+1"]}, "charge_transition_levels": [{"charges": "+1/0", "eV": {"HSE06": 4.28, "HISS": 4.95, "TASK": 3.34, "r²SCAN": 3.05}, "against ZnO": {"over the conduction edge": ["HSE06", "HISS", "TASK", "r²SCAN"]}, "in_HSE06": {"both_charges_can_be_the_lowest": false, "mass_weighted_distortion_angstrom_root_u": 8.0, "note": "The two charges differ in their bonds, so the distortion and any relaxation energy include that rebonding, which may have a barrier.", "from the edges of ZnO, eV": {"over_valence": 4.28, "under_conduction": -1.75}, "from the edges of amorphous Al₂O₃, eV": {"over_valence": 4.85, "under_conduction": 0.58}, "at the fixed atoms of charge 0": {"vertical_level_eV": -0.05, "relaxation_energy_eV": 4.33}, "eV in a cell of twice the area": 4.29}}, {"charges": "+1/−1", "eV": {"HSE06": 3.17, "HISS": 3.8, "TASK": 2.23, "r²SCAN": 2.12}, "against ZnO": {"over the conduction edge": ["HSE06", "HISS", "TASK", "r²SCAN"]}, "in_HSE06": {"both_charges_can_be_the_lowest": true, "mass_weighted_distortion_angstrom_root_u": 9.1, "note": "The two charges differ in their bonds, so the distortion and any relaxation energy include that rebonding, which may have a barrier.", "from the edges of ZnO, eV": {"over_valence": 3.17, "under_conduction": -0.64}, "from the edges of amorphous Al₂O₃, eV": {"over_valence": 3.74, "under_conduction": 1.69}, "eV in a cell of twice the area": 3.17}}, {"charges": "0/−1", "eV": {"HSE06": 2.06, "HISS": 2.65, "TASK": 1.12, "r²SCAN": 1.19}, "against ZnO": {"in the gap": ["HSE06", "HISS", "TASK", "r²SCAN"]}, "in_HSE06": {"both_charges_can_be_the_lowest": false, "mass_weighted_distortion_angstrom_root_u": 3.0, "from the edges of ZnO, eV": {"over_valence": 2.06, "under_conduction": 0.47}, "from the edges of amorphous Al₂O₃, eV": {"over_valence": 2.63, "under_conduction": 2.8}, "at the fixed atoms of charge 0": {"vertical_level_eV": 3.03, "relaxation_energy_eV": 0.98}, "at the fixed atoms of charge −1": {"vertical_level_eV": 1.16, "relaxation_energy_eV": 0.89}, "eV in a cell of twice the area": 2.05}}], "U = E(q+1) + E(q−1) − 2E(q), in eV, by q": {"0": {"HSE06": -2.22, "HISS": -2.3, "TASK": -2.22, "r²SCAN": -1.86}}, "charge_states": [{"charge": "+1", "formation_energy_eV": {"HSE06": -1.67, "HISS": -2.22, "r²SCAN": -0.69}, "in_HSE06": {"net_spin_moment_mu_B": 0, "atoms": [{"atom": "H254", "bonds_angstrom": {"O84": 0.959}, "iao_charge": 0.33}, {"atom": "Zn22", "bonds_angstrom": {"O78": 1.91, "O95": 1.915, "O103": 1.915, "O89": 2.229}, "bond_angles_degrees": [93.4, 95.6, 96.6, 117.7, 119.7, 120.1], "iao_charge": 1.43, "iao_charge_in_the_clean_stack": 1.44}, {"atom": "O84", "bonds_angstrom": {"H254": 0.959, "Zn28": 2.046, "Zn10": 2.053, "Zn20": 2.065}, "bond_angles_degrees": [98.0, 104.9, 109.4, 111.4, 115.0, 116.5], "iao_charge": -1.11, "iao_charge_in_the_clean_stack": -1.45}], "new_bonds_angstrom": {"Zn22–O89": 2.23, "O84–H254": 0.96}, "broken_bonds_angstrom": {"Zn22–O84": 3.08}, "largest_move_of_a_host_atom_angstrom": {"within 5 Å": 0.82, "beyond": 0.07}, "included_correction_for_periodic_images_eV": 0.11, "near_atoms_angstrom": {"Zn14": [0.93, -0.8, -1.56], "H254": [-1.98, 0.44, 0.05], "Zn32": [0.98, -0.85, 1.63], "O108": [1.0, 1.16, -1.58], "O65": [0.98, 1.14, 1.62], "O84": [-1.86, 1.39, 0.01], "O78": [-0.87, -1.53, 1.61], "O88": [1.9, -1.46, 0.0], "O103": [-0.89, -1.56, -1.7], "Zn22": [-1.83, -1.69, -0.03], "Zn10": [-0.8, 1.87, -1.68], "Zn18": [1.94, 1.8, 0.02], "Zn28": [-0.83, 1.86, 1.71], "Zn6": [-2.01, -0.8, -3.11], "Zn38": [-1.81, -0.88, 3.24], "Zn24": [3.76, -0.8, -0.05], "O74": [-1.8, 1.11, 3.21], "O95": [-3.73, -1.46, -0.07], "Zn20": [-3.86, 1.92, -0.04], "O89": [-1.84, -3.92, -0.06]}}, "change of HSE06's formation energy in a cell of twice the area, eV": -0.02, "higher_forms_without_the_electronic_search": {"HSE06": [{"eV_higher": 0.13, "net_spin_moment_mu_B": 0, "new_bonds_angstrom": {"O84–H254": 0.96}, "broken_bonds_angstrom": {"Zn20–O84": 3.01}}], "r²SCAN": [{"eV_higher": 0.05, "net_spin_moment_mu_B": 0, "new_bonds_angstrom": {"Zn30–O79": 2.26, "O77–H254": 0.97}, "broken_bonds_angstrom": {"Zn30–O77": 3.04}}, {"eV_higher": 0.1, "net_spin_moment_mu_B": 0, "new_bonds_angstrom": {"O84–H254": 0.96}, "broken_bonds_angstrom": {"Zn20–O84": 3.03}}, {"eV_higher": 0.14, "net_spin_moment_mu_B": 0, "new_bonds_angstrom": {"O84–H254": 0.98}, "broken_bonds_angstrom": {"Zn10–O84": 2.43}}, {"eV_higher": 0.17, "net_spin_moment_mu_B": 0, "new_bonds_angstrom": {"O77–H254": 0.97}, "broken_bonds_angstrom": {"Zn20–O77": 2.89}}, {"eV_higher": 0.22, "net_spin_moment_mu_B": 0, "new_bonds_angstrom": {"O88–H254": 0.97}, "broken_bonds_angstrom": {"Zn32–O88": 2.87}}]}}, {"charge": "0", "formation_energy_eV": {"HSE06": 2.61, "HISS": 2.74, "r²SCAN": 2.36}, "in_HSE06": {"net_spin_moment_mu_B": 1, "atoms": [{"atom": "H254", "bonds_angstrom": {}, "iao_charge": -0.17}], "largest_move_of_a_host_atom_angstrom": {"within 5 Å": 0.05, "beyond": 0.02}, "hirshfeld_spins": {"H254": 0.37, "O108": 0.07, "O84": 0.07, "Zn14": 0.07}, "hyperfine_couplings_MHz": [{"atom": "H254", "isotope": "H-1", "isotropic": 1122.7, "principal_values": [1122.0, 1122.4, 1123.8]}, {"atom": "O84", "isotope": "O-17", "isotropic": -45.4, "principal_values": [-70.1, -33.1, -33.0]}, {"atom": "O108", "isotope": "O-17", "isotropic": -37.8, "principal_values": [-63.6, -24.9, -24.9]}, {"atom": "O65", "isotope": "O-17", "isotropic": -35.3, "principal_values": [-55.5, -25.2, -25.2]}], "localised_orbitals": [{"eV": 0.32, "spin": "up", "filling": 1.0, "share_on_the_near_atoms": 0.78, "largest_shares": {"H254": 0.31, "O108": 0.09, "O84": 0.08, "O65": 0.07}}, {"eV": 2.77, "spin": "down", "filling": 0.0, "share_on_the_near_atoms": 0.7, "largest_shares": {"H254": 0.31, "O108": 0.05, "O84": 0.05}}], "included_correction_for_periodic_images_eV": 0.0, "near_atoms_angstrom": {"H254": [0.0, 0.0, 0.0], "Zn14": [0.91, -0.81, -1.53], "Zn22": [-1.84, -0.88, -0.01], "Zn32": [0.97, -0.87, 1.61], "O84": [-1.86, 1.14, -0.01], "O65": [1.01, 1.14, 1.64], "O108": [1.03, 1.17, -1.61], "O78": [-0.91, -1.53, 1.62], "O88": [1.94, -1.51, 0.0], "O103": [-0.93, -1.55, -1.68], "Zn28": [-0.89, 1.74, 1.6], "Zn10": [-0.85, 1.78, -1.59], "Zn18": [1.94, 1.8, 0.02], "Zn6": [-2.02, -0.8, -3.11], "Zn38": [-1.81, -0.9, 3.24], "O74": [-1.8, 1.08, 3.22], "Zn24": [3.77, -0.82, -0.05]}}, "change of HSE06's formation energy in a cell of twice the area, eV": 0.0, "higher_forms_without_the_electronic_search": {"r²SCAN": [{"eV_higher": 0.03, "net_spin_moment_mu_B": 1, "new_bonds_angstrom": {"Zn20–H254": 1.89, "Zn28–H254": 1.95}}]}}, {"charge": "−1", "formation_energy_eV": {"HSE06": 4.66, "HISS": 5.39, "r²SCAN": 3.54}, "in_HSE06": {"net_spin_moment_mu_B": 0, "atoms": [{"atom": "H254", "bonds_angstrom": {"Zn14": 1.779, "Zn22": 1.828, "Zn32": 1.901}, "bond_angles_degrees": [105.9, 108.7, 108.8], "iao_charge": -0.58}], "new_bonds_angstrom": {"Zn14–H254": 1.78, "Zn22–H254": 1.83, "Zn32–H254": 1.9}, "largest_move_of_a_host_atom_angstrom": {"within 5 Å": 0.19, "beyond": 0.11}, "localised_orbitals": [{"eV": 1.6, "spin": "both", "filling": 1.0, "share_on_the_near_atoms": 0.85, "largest_shares": {"H254": 0.32, "O103": 0.07, "O78": 0.07, "O88": 0.07}}], "included_correction_for_periodic_images_eV": 0.11, "near_atoms_angstrom": {"H254": [-0.01, -0.17, -0.01], "Zn14": [0.86, -0.79, -1.44], "Zn22": [-1.71, -0.85, -0.03], "Zn32": [0.91, -0.85, 1.5], "O84": [-1.92, 1.2, -0.01], "O65": [1.03, 1.17, 1.68], "O108": [1.08, 1.22, -1.66], "Zn28": [-0.87, 1.69, 1.57], "Zn10": [-0.82, 1.73, -1.56], "O78": [-0.94, -1.62, 1.69], "O88": [2.03, -1.58, -0.01], "Zn18": [1.91, 1.76, 0.01], "O103": [-0.96, -1.64, -1.77], "Zn6": [-2.03, -0.81, -3.12], "Zn38": [-1.81, -0.92, 3.25], "O74": [-1.8, 1.07, 3.22], "Zn24": [3.8, -0.83, -0.05]}}, "change of HSE06's formation energy in a cell of twice the area, eV": 0.0, "higher_forms_without_the_electronic_search": {"r²SCAN": [{"eV_higher": 0.09, "net_spin_moment_mu_B": 0, "new_bonds_angstrom": {"Zn20–H254": 1.79, "Zn28–H254": 1.85, "Zn34–H254": 1.88}}, {"eV_higher": 0.14, "net_spin_moment_mu_B": 0, "new_bonds_angstrom": {"Zn22–H254": 1.78, "Zn30–H254": 1.82, "Zn38–H254": 1.87}}]}}], "agreement_of_the_functionals": {"formation_energies_of_one_sign": "3 of 3"}, "run_times": ["r²SCAN relaxation in our DFT code (253 atoms): 73 s on 16 vCPUs (AMD EPYC).", "search of the defect's forms with the learned potential PET-MAD, 2 runs (254 atoms): 407 to 497 s each on 16 vCPUs (AMD EPYC).", "r²SCAN single point with a search for lower states in our DFT code (253 atoms): 106 s on 16 vCPUs (AMD EPYC).", "r²SCAN rough single points on the proposed forms in our DFT code, 8 runs (254 atoms): 138 to 183 s each on 16 vCPUs (AMD EPYC 9755, Intel Xeon 6975P-C).", "r²SCAN relaxation in our DFT code, 32 runs (253 to 254 atoms): 10 to 15 s each on one H100.", "relaxations with a learned potential, and not DFT, 6 runs (254 atoms): 7 to 20 s each on one shared H100.", "r²SCAN single point with a search for lower states in our DFT code, 6 runs (254 atoms): 11 to 13 s each on one H100.", "HSE06 relaxation in our DFT code (253 atoms): 286 s on 16 vCPUs (AMD EPYC).", "HSE06 single point with a search for lower states in our DFT code (253 atoms): 45 s on one H200.", "HSE06 relaxation in our DFT code, 8 runs (254 to 507 atoms): 14 to 57 s each on one H100.", "HSE06 single point with a search for lower states in our DFT code, 6 runs (254 atoms): 34 to 56 s each on one H100.", "HISS single point with a search for lower states in our DFT code, 3 runs (254 atoms): 48 to 50 s each on one H100.", "HISS single point with a search for lower states in our DFT code (253 atoms): 56 s on one H200.", "TASK single point with a search for lower states in our DFT code, 3 runs (254 atoms): 12 to 13 s each on one H100.", "TASK single point with a search for lower states in our DFT code (253 atoms): 144 s on 16 vCPUs (AMD EPYC).", "HSE06 relaxation in our DFT code (506 atoms): 1,159 s on 60 vCPUs (Intel Xeon)."]}